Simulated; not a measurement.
{"formula": "ZnNiF5", "space_group": "P2_1/c", "property": "band gap and magnetic moments under pressure", "method": {"name": "r²SCAN+U (U = 2.4 eV on Ni), from cells of slightly less and more volume with the shape and atoms relaxed, at 0 K", "program": "dft", "known_error": "In our tests of r²SCAN on nine mostly stiff crystals without moments, the gap's dE/d ln V was on average 1.0 eV from the measured one and its dE/dP 7 meV per GPa, though a soft crystal's error per GPa can be many times that, and those tests say nothing of a magnet's slopes."}, "notes": ["The remaining notes are on the crystal's structure and ground state.", "In our tests on five chlorides and bromides, the gap in r²SCAN with a U was up to 1.5 eV too narrow. We have tested no fluoride, whose gap may be several eV too narrow.", "r²SCAN+U can choose the wrong magnetic order, or give one to a crystal that really has none."], "caution": "Some of these results are doubtful; see the notes after them.", "structure": {"cell": {"a": 4.878, "b": 9.35, "c": 7.449, "beta": 110.9}, "sites": [["Zn", "4e", 0.0341, 0.0141, 0.2407], ["Ni", "4e", 0.3832, 0.2428, 0.6235], ["F", "4e", 0.0663, 0.1252, 0.593], ["F", "4e", 0.1439, 0.1099, 1.007], ["F", "4e", 0.2981, 0.6452, 0.3438], ["F", "4e", 0.3402, 0.1701, 0.3615], ["F", "4e", 0.3885, 0.5986, 0.757]], "relaxed_in": "r²SCAN+U (U = 2.4 eV on Ni)", "starting_structure": "a calculated one from the Materials Project"}, "values": {"gap_slope_with_pressure_meV_per_GPa": 10.0, "gap_slope_with_log_volume_eV": -0.66, "least_direct_gap_slope_with_log_volume_eV": -0.46, "log_moment_slope_with_log_volume": 0.49, "hydrostatic_bulk_modulus_GPa": 65.7}, "ground_state": {"method": "r²SCAN+U", "program": "dft", "energy_above_hull_meV_per_atom": 33, "band_gap_eV": 1.32, "magnetic_order": "antiferromagnetic"}, "notes_on_the_results": {"notes": ["With 2% less and more volume (steps of 0.02 in ln V), and the shape and atoms relaxed, in the same magnetic order, the pressure changes by +1.34 and −1.29 GPa, which is a bulk modulus of 65.7 GPa. Each 1% of volume changes a by 0.47%, b by 0.04% and c by 0.44%, and the angles too.", "The r²SCAN+U gap changes by +14 meV when squeezed and by −13 meV when stretched, so dE/d ln V is −0.66 eV and dE/dP is 10.0 meV per GPa.", "The least direct gap changes by +10 meV when squeezed and by −9 meV when stretched, so its dE/d ln V is −0.46 eV and its dE/dP is 7.0 meV per GPa.", "The integral of the spin density's size, which is 0.18 μB per atom, changes by −0.94% when squeezed and by +1.01% when stretched, so d ln m/d ln V is 0.49.", "A slope of under 1 eV in the volume is within the method's error, so even its sign is unsure."]}, "run_times": {"this_property": ["r²SCAN+U relaxation in a fixed cell, 7 runs (56 atoms, 60 k-points, spin-polarised): from 96 s (2 steps) to 5.1 min (5 steps) on 16 vCPUs (Intel Xeon), summing to 17 min.", "r²SCAN+U single point with band energies, 3 runs (56 atoms, 60 k-points, spin-polarised): from 1.8 min (bands at 49 k-points) to 2.8 min (bands at 57 k-points) on 16 vCPUs (Intel Xeon), summing to 6.4 min.", "Together these used 6.3 vCPU-hours."]}}